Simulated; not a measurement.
{"formula": "CsNaHfBr6", "space_group": "P-31c", "property": "electric field gradients and quadrupole couplings", "method": {"name": "r²SCAN+rVV10", "program": "dft", "known_error": "In our tests on 74 crystals, 83 quadrupole couplings of various elements lay typically 10% from the measured ones, and within 25% four times in five, though small ones can be far off."}, "notes": ["The gradients are for atoms at rest. Vzz is the tensor's principal value of largest size. A coupling is the size of eQVzz/h, for the isotope's tabulated quadrupole moment Q (Stone, IAEA, INDC(NDS)-0833, 2021).", "Spin–orbit coupling is left out, which can move the gradients at and beside Hf. In our tests it moved some heavy elements' by next to nothing, and Bi's in Bi₂Se₃ by over half.", "The remaining notes are on the crystal's structure and ground state.", "The gap of a halide in r²SCAN+rVV10 is typically 25 to 35% too narrow, by our tests.", "With spin–orbit coupling a gap in r²SCAN+rVV10 is usually too narrow, so it needn't be nearer the real one than the gap without."], "structure": {"cell": {"a": 7.206, "c": 15.67}, "sites": [["Cs", "2b", 0, 0, 0], ["Na", "2c", "1/3", "2/3", 0.25], ["Hf", "2d", "2/3", "1/3", 0.25], ["Br", "12i", 0.0306, 0.3807, 0.6526]], "relaxed_in": "r²SCAN+rVV10", "starting_structure": "a calculated one from the Alexandria database"}, "values": {"sites": {"Cs": {"Vzz_1e21_V_per_m2": -4.4, "asymmetry": 0.0, "isotope": "133Cs", "quadrupole_coupling_size_MHz": 0.365, "highest_NQR_line_MHz": 0.078}, "Na": {"Vzz_1e21_V_per_m2": 0.174, "asymmetry": 0.0, "isotope": "23Na", "quadrupole_coupling_size_MHz": 0.437, "highest_NQR_line_MHz": 0.219}, "Hf": {"Vzz_1e21_V_per_m2": -1.57, "asymmetry": 0.0, "isotope": "177Hf", "quadrupole_coupling_size_MHz": 128, "highest_NQR_line_MHz": 27.3}, "Br": {"Vzz_1e21_V_per_m2": 15.8, "asymmetry": 0.15, "Vzz_axis": "towards a neighbouring Hf", "isotope": "79Br", "quadrupole_coupling_size_MHz": 118, "highest_NQR_line_MHz": 59.2}}}, "ground_state": {"method": "r²SCAN+rVV10", "program": "dft", "energy_above_hull_meV_per_atom": 65, "magnetic_order": "none"}, "notes_on_the_results": {"notes": ["By Löwdin's projections, Br's p orbital along the axis of Vzz holds 1.71 electrons, and the two across it 1.86 each on average. These counts move charge from anions to cations, so they compare only between sites with like neighbours, and to about 0.03 electron. In our tests an imbalance of under 0.2 electron followed the gradient poorly."]}, "run_times": {"this_property": ["r²SCAN+rVV10 single point with electric field gradients (18 atoms, 75 k-points): 15 s on 16 vCPUs (Intel Xeon).", "r²SCAN+rVV10 single point (18 atoms, 75 k-points): 20 s on 16 vCPUs (Intel Xeon).", "Together these used 9.3 vCPU-minutes."]}}